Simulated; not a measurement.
{"formula": "Zr4GaN2", "space_group": "Cmcm", "property": "Bader charges", "method": {"name": "r²SCAN, with Bader's analysis of the density", "program": "our DFT code", "known_error": "In our tests on over 100 crystals, our DFT code's and VASP's mean charges of an element differed by 0.01 e in the median, and by about 0.3 e at most, in perchlorates, where our DFT code's match a calculation with all the electrons."}, "notes": ["Sites are numbered by element in the order of the structure's list, and are given only where an element's atoms differ by 0.05 e or more.", "A Bader charge is not an oxidation state: in a salt it's usually smaller, and in an alloy it also counts how the atoms share the space.", "Our own script averages the atoms' charges, and gives any maximum of the density on a bond between two like atoms of a non-metal or metalloid to those atoms.", "Electrons between the atoms, as in an electride, count as an atom's unless the density has a maximum there."], "values": {"mean_charges_e": {"Zr": 1.42, "Ga": -1.74, "N": -1.97}, "charges_of_unlike_sites_e": {"Zr1": 1.67, "Zr2": 1.1, "Zr3": 1.45}, "mean_basin_volumes_Å3": {"Zr": 14.8, "Ga": 24.1, "N": 13.0}}, "structure": {"cell": {"a": 3.389, "b": 11.165, "c": 11.583}, "sites": [["Zr", "4a", 0, 0, 0], ["Zr", "4c", 0, 0.4218, 0.25], ["Zr", "8f", 0, 0.2618, 0.6054], ["Ga", "4c", 0, 0.11, 0.25], ["N", "8f", 0, 0.3671, 0.062]], "relaxed_in": "r²SCAN", "starting_structure": "a calculated one from the Alexandria database"}, "ground_state": {"method": "r²SCAN", "program": "our DFT code", "energy_above_hull_meV_per_atom": 35, "magnetic_order": "none"}, "run_times": {"this_property": ["Our DFT code, r²SCAN single point with Bader charges (14 atoms, 450 k-points): 13 s on 16 vCPUs (AMD EPYC)."]}}